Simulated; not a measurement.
{"series": "Core levels after adsorption of SiH2(NHtBu)2 on Ru(0001)", "what_changes": "how the surface is ended", "about": "These values are gathered from the members' own records, and the series may have further members that aren't given here. A pair of members is compared in the methods that have both. The methods disagree on it if two put it in opposite orders, each by more than any stated margin, and it's otherwise too close to tell if one is within that margin. Signs are counted likewise. A percentage is null where the mean size is within the margin. Agreement between methods doesn't show that they're right.", "quantities": [{"quantity": "Si 2p3/2 binding energy from the Fermi level, in eV", "methods_and_checks": ["Plane-wave PAW DFT in VASP 6.6.1, as the difference of total energies with and without a core hole, corrected on a surface for the hole's periodic images. Each functional takes the same structure, which r²SCAN+rVV10 in our DFT code relaxed, mostly from a learned potential's proposal. Each element's binding energies are tied to one measured line, so the functionals' agreement on their size shows little, and it's their changes between members that test them. The runs have a frozen core, and on our test molecules r²SCAN's 2p shifts of Al, Si, P and S were on average 6 to 7% larger than all-electron PySCF's, by up to 0.6 eV, and some metals' were off by as large a share or more. A small shift whose initial- and final-state parts nearly cancel can be off by a larger one. A member with unlike atoms of an element gives the sort that its note names. Unless the quantity names an element, that atom can be of another element from one member to the next, as the one that binds comes first. Outside metals each face has its own zero, its vacuum level, so a change of binding energy between faces includes that of their potentials, and spectra wouldn't show it as it stands. Members can differ in their site and coverage, and their own records have the known errors."], "members": [{"member": "bare Ru(0001)", "note": "2p3/2 of Si in SiH2(NHtBu)2, bonded to 2 H and 2 N; its sort is unchecked against measurements", "r²SCAN": 101.08, "RPBE": 101.06, "PBEsol": 100.89}, {"member": "Ru(0001), with a full layer of H in fcc hollows", "note": "2p3/2 of Si in SiH2(NHtBu)2, bonded to 2 H and 2 N, and to 2 Ru of the surface; its sort is unchecked against measurements", "r²SCAN": 100.7, "RPBE": 100.68, "PBEsol": 100.68}, {"member": "Ru(0001), with a quarter layer of O in hcp hollows (2×2)", "note": "2p3/2 of Si in SiH2(NHtBu)2, bonded to 2 H and 2 N; its sort is unchecked against measurements", "r²SCAN": 100.76, "RPBE": 100.75, "PBEsol": 100.67}], "agreement": {"margin": 0.1, "all methods": {"on_each_member's_sign": {"agree": 3, "disagree": 0}, "on_each_pair's_order": {"agree": 2, "disagree": 0, "too_close_to_tell": 1}}, "RPBE against r²SCAN": {"on_each_member's_sign": {"agree": 3, "disagree": 0}, "on_each_pair's_order": {"agree": 2, "disagree": 0, "too_close_to_tell": 1}, "mean_difference": -0.0167, "mean_absolute_difference_as_percent_of_the_mean_size": 0.0, "mean_absolute_difference_in_changes_between_members_as_percent_of_their_mean_size": 2.6}, "PBEsol against r²SCAN": {"on_each_member's_sign": {"agree": 3, "disagree": 0}, "on_each_pair's_order": {"agree": 2, "disagree": 0, "too_close_to_tell": 1}, "mean_difference": -0.1, "mean_absolute_difference_as_percent_of_the_mean_size": 0.1, "mean_absolute_difference_in_changes_between_members_as_percent_of_their_mean_size": 44.7}}}, {"quantity": "shift from free SiH2(NHtBu)2's Si bonded to 2 H and 2 N, in eV", "methods_and_checks": ["Plane-wave PAW DFT in VASP 6.6.1, as the difference of total energies with and without a core hole, corrected on a surface for the hole's periodic images. Each functional takes the same structure, which r²SCAN+rVV10 in our DFT code relaxed, mostly from a learned potential's proposal. Each element's binding energies are tied to one measured line, so the functionals' agreement on their size shows little, and it's their changes between members that test them. The runs have a frozen core, and on our test molecules r²SCAN's 2p shifts of Al, Si, P and S were on average 6 to 7% larger than all-electron PySCF's, by up to 0.6 eV, and some metals' were off by as large a share or more. A small shift whose initial- and final-state parts nearly cancel can be off by a larger one. A member with unlike atoms of an element gives the sort that its note names. Unless the quantity names an element, that atom can be of another element from one member to the next, as the one that binds comes first. Outside metals each face has its own zero, its vacuum level, so a change of binding energy between faces includes that of their potentials, and spectra wouldn't show it as it stands. Members can differ in their site and coverage, and their own records have the known errors."], "members": [{"member": "bare Ru(0001)", "note": "2p3/2 of Si in SiH2(NHtBu)2, bonded to 2 H and 2 N; counted from free SiH2(NHtBu)2's Si bonded to 2 H and 2 N; its sort is unchecked against measurements", "r²SCAN": -0.14, "RPBE": -0.24, "PBEsol": -0.15}, {"member": "Ru(0001), with a full layer of H in fcc hollows", "note": "2p3/2 of Si in SiH2(NHtBu)2, bonded to 2 H and 2 N, and to 2 Ru of the surface; counted from free SiH2(NHtBu)2's Si bonded to 2 H and 2 N; its sort is unchecked against measurements", "r²SCAN": -0.57, "RPBE": -0.65, "PBEsol": -0.5}, {"member": "Ru(0001), with a quarter layer of O in hcp hollows (2×2)", "note": "2p3/2 of Si in SiH2(NHtBu)2, bonded to 2 H and 2 N; counted from free SiH2(NHtBu)2's Si bonded to 2 H and 2 N; its sort is unchecked against measurements", "r²SCAN": -0.3, "RPBE": -0.4, "PBEsol": -0.24}], "agreement": {"margin": 0.1, "all methods": {"on_each_member's_sign": {"agree": 3, "disagree": 0}, "on_each_pair's_order": {"agree": 2, "disagree": 0, "too_close_to_tell": 1}}, "RPBE against r²SCAN": {"on_each_member's_sign": {"agree": 3, "disagree": 0}, "on_each_pair's_order": {"agree": 3, "disagree": 0}, "mean_difference": -0.0933, "mean_absolute_difference_as_percent_of_the_mean_size": 27.7, "mean_absolute_difference_in_changes_between_members_as_percent_of_their_mean_size": 4.7}, "PBEsol against r²SCAN": {"on_each_member's_sign": {"agree": 3, "disagree": 0}, "on_each_pair's_order": {"agree": 2, "disagree": 0, "too_close_to_tell": 1}, "mean_difference": 0.04, "mean_absolute_difference_as_percent_of_the_mean_size": 13.9, "mean_absolute_difference_in_changes_between_members_as_percent_of_their_mean_size": 18.6}}}, {"quantity": "N 1s binding energy from the Fermi level, in eV", "methods_and_checks": ["Plane-wave PAW DFT in VASP 6.6.1, as the difference of total energies with and without a core hole, corrected on a surface for the hole's periodic images. Each functional takes the same structure, which r²SCAN+rVV10 in our DFT code relaxed, mostly from a learned potential's proposal. Each element's binding energies are tied to one measured line, so the functionals' agreement on their size shows little, and it's their changes between members that test them. The runs have a frozen core, and on our test molecules r²SCAN's 2p shifts of Al, Si, P and S were on average 6 to 7% larger than all-electron PySCF's, by up to 0.6 eV, and some metals' were off by as large a share or more. A small shift whose initial- and final-state parts nearly cancel can be off by a larger one. A member with unlike atoms of an element gives the sort that its note names. Unless the quantity names an element, that atom can be of another element from one member to the next, as the one that binds comes first. Outside metals each face has its own zero, its vacuum level, so a change of binding energy between faces includes that of their potentials, and spectra wouldn't show it as it stands. Members can differ in their site and coverage, and their own records have the known errors."], "members": [{"member": "bare Ru(0001)", "note": "1s of N in SiH2(NHtBu)2, bonded to H, C and Si; its sort is unchecked against measurements", "r²SCAN": 398.07, "RPBE": 398.08, "PBEsol": 398.04}, {"member": "Ru(0001), with a full layer of H in fcc hollows", "note": "1s of N in SiH2(NHtBu)2, bonded to H, C and Si; its sort is unchecked against measurements", "r²SCAN": 397.8, "RPBE": 397.83, "PBEsol": 397.93}, {"member": "Ru(0001), with a quarter layer of O in hcp hollows (2×2)", "note": "1s of N in SiH2(NHtBu)2, bonded to H, C and Si; its sort is unchecked against measurements", "r²SCAN": 397.8, "RPBE": 397.84, "PBEsol": 397.86}], "agreement": {"margin": 0.1, "all methods": {"on_each_member's_sign": {"agree": 3, "disagree": 0}, "on_each_pair's_order": {"agree": 2, "disagree": 0, "too_close_to_tell": 1}}, "RPBE against r²SCAN": {"on_each_member's_sign": {"agree": 3, "disagree": 0}, "on_each_pair's_order": {"agree": 2, "disagree": 0, "too_close_to_tell": 1}, "mean_difference": 0.0267, "mean_absolute_difference_as_percent_of_the_mean_size": 0.0, "mean_absolute_difference_in_changes_between_members_as_percent_of_their_mean_size": 11.1}, "PBEsol against r²SCAN": {"on_each_member's_sign": {"agree": 3, "disagree": 0}, "on_each_pair's_order": {"agree": 2, "disagree": 0, "too_close_to_tell": 1}, "mean_difference": 0.0533, "mean_absolute_difference_as_percent_of_the_mean_size": 0.0, "mean_absolute_difference_in_changes_between_members_as_percent_of_their_mean_size": 59.3}}}, {"quantity": "shift from free SiH2(NHtBu)2's N bonded to H, C and Si, in eV", "methods_and_checks": ["Plane-wave PAW DFT in VASP 6.6.1, as the difference of total energies with and without a core hole, corrected on a surface for the hole's periodic images. Each functional takes the same structure, which r²SCAN+rVV10 in our DFT code relaxed, mostly from a learned potential's proposal. Each element's binding energies are tied to one measured line, so the functionals' agreement on their size shows little, and it's their changes between members that test them. The runs have a frozen core, and on our test molecules r²SCAN's 2p shifts of Al, Si, P and S were on average 6 to 7% larger than all-electron PySCF's, by up to 0.6 eV, and some metals' were off by as large a share or more. A small shift whose initial- and final-state parts nearly cancel can be off by a larger one. A member with unlike atoms of an element gives the sort that its note names. Unless the quantity names an element, that atom can be of another element from one member to the next, as the one that binds comes first. Outside metals each face has its own zero, its vacuum level, so a change of binding energy between faces includes that of their potentials, and spectra wouldn't show it as it stands. Members can differ in their site and coverage, and their own records have the known errors."], "members": [{"member": "bare Ru(0001)", "note": "1s of N in SiH2(NHtBu)2, bonded to H, C and Si; counted from free SiH2(NHtBu)2's N bonded to H, C and Si; its sort is unchecked against measurements", "r²SCAN": -0.44, "RPBE": -0.54, "PBEsol": -0.45}, {"member": "Ru(0001), with a full layer of H in fcc hollows", "note": "1s of N in SiH2(NHtBu)2, bonded to H, C and Si; counted from free SiH2(NHtBu)2's N bonded to H, C and Si; its sort is unchecked against measurements", "r²SCAN": -0.75, "RPBE": -0.81, "PBEsol": -0.71}, {"member": "Ru(0001), with a quarter layer of O in hcp hollows (2×2)", "note": "1s of N in SiH2(NHtBu)2, bonded to H, C and Si; counted from free SiH2(NHtBu)2's N bonded to H, C and Si; its sort is unchecked against measurements", "r²SCAN": -0.55, "RPBE": -0.62, "PBEsol": -0.5}], "agreement": {"margin": 0.1, "all methods": {"on_each_member's_sign": {"agree": 3, "disagree": 0}, "on_each_pair's_order": {"agree": 2, "disagree": 0, "too_close_to_tell": 1}}, "RPBE against r²SCAN": {"on_each_member's_sign": {"agree": 3, "disagree": 0}, "on_each_pair's_order": {"agree": 2, "disagree": 0, "too_close_to_tell": 1}, "mean_difference": -0.0767, "mean_absolute_difference_as_percent_of_the_mean_size": 13.2, "mean_absolute_difference_in_changes_between_members_as_percent_of_their_mean_size": 12.9}, "PBEsol against r²SCAN": {"on_each_member's_sign": {"agree": 3, "disagree": 0}, "on_each_pair's_order": {"agree": 2, "disagree": 0, "too_close_to_tell": 1}, "mean_difference": 0.0267, "mean_absolute_difference_as_percent_of_the_mean_size": 5.7, "mean_absolute_difference_in_changes_between_members_as_percent_of_their_mean_size": 19.4}}}, {"quantity": "C 1s binding energy from the Fermi level, in eV", "methods_and_checks": ["Plane-wave PAW DFT in VASP 6.6.1, as the difference of total energies with and without a core hole, corrected on a surface for the hole's periodic images. Each functional takes the same structure, which r²SCAN+rVV10 in our DFT code relaxed, mostly from a learned potential's proposal. Each element's binding energies are tied to one measured line, so the functionals' agreement on their size shows little, and it's their changes between members that test them. The runs have a frozen core, and on our test molecules r²SCAN's 2p shifts of Al, Si, P and S were on average 6 to 7% larger than all-electron PySCF's, by up to 0.6 eV, and some metals' were off by as large a share or more. A small shift whose initial- and final-state parts nearly cancel can be off by a larger one. A member with unlike atoms of an element gives the sort that its note names. Unless the quantity names an element, that atom can be of another element from one member to the next, as the one that binds comes first. Outside metals each face has its own zero, its vacuum level, so a change of binding energy between faces includes that of their potentials, and spectra wouldn't show it as it stands. Members can differ in their site and coverage, and their own records have the known errors."], "members": [{"member": "bare Ru(0001)", "note": "1s of C in SiH2(NHtBu)2, bonded to N and 3 C; its sort is unchecked against measurements", "r²SCAN": 285.96, "RPBE": 285.96, "PBEsol": 285.93}, {"member": "Ru(0001), with a full layer of H in fcc hollows", "note": "1s of C in SiH2(NHtBu)2, bonded to N and 3 C; its own record has a doubt; its sort is unchecked against measurements", "r²SCAN": 285.99, "RPBE": 286.02, "PBEsol": 286.08}, {"member": "Ru(0001), with a quarter layer of O in hcp hollows (2×2)", "note": "1s of C in SiH2(NHtBu)2, bonded to N and 3 C; its sort is unchecked against measurements", "r²SCAN": 285.76, "RPBE": 285.81, "PBEsol": 285.79}], "agreement": {"margin": 0.1, "all methods": {"on_each_member's_sign": {"agree": 3, "disagree": 0}, "on_each_pair's_order": {"agree": 2, "disagree": 0, "too_close_to_tell": 1}}, "RPBE against r²SCAN": {"on_each_member's_sign": {"agree": 3, "disagree": 0}, "on_each_pair's_order": {"agree": 2, "disagree": 0, "too_close_to_tell": 1}, "mean_difference": 0.0267, "mean_absolute_difference_as_percent_of_the_mean_size": 0.0, "mean_absolute_difference_in_changes_between_members_as_percent_of_their_mean_size": 21.7}, "PBEsol against r²SCAN": {"on_each_member's_sign": {"agree": 3, "disagree": 0}, "on_each_pair's_order": {"agree": 2, "disagree": 0, "too_close_to_tell": 1}, "mean_difference": 0.03, "mean_absolute_difference_as_percent_of_the_mean_size": 0.0, "mean_absolute_difference_in_changes_between_members_as_percent_of_their_mean_size": 52.2}}}, {"quantity": "shift from free SiH2(NHtBu)2's C bonded to N and 3 C, in eV", "methods_and_checks": ["Plane-wave PAW DFT in VASP 6.6.1, as the difference of total energies with and without a core hole, corrected on a surface for the hole's periodic images. Each functional takes the same structure, which r²SCAN+rVV10 in our DFT code relaxed, mostly from a learned potential's proposal. Each element's binding energies are tied to one measured line, so the functionals' agreement on their size shows little, and it's their changes between members that test them. The runs have a frozen core, and on our test molecules r²SCAN's 2p shifts of Al, Si, P and S were on average 6 to 7% larger than all-electron PySCF's, by up to 0.6 eV, and some metals' were off by as large a share or more. A small shift whose initial- and final-state parts nearly cancel can be off by a larger one. A member with unlike atoms of an element gives the sort that its note names. Unless the quantity names an element, that atom can be of another element from one member to the next, as the one that binds comes first. Outside metals each face has its own zero, its vacuum level, so a change of binding energy between faces includes that of their potentials, and spectra wouldn't show it as it stands. Members can differ in their site and coverage, and their own records have the known errors."], "members": [{"member": "bare Ru(0001)", "note": "1s of C in SiH2(NHtBu)2, bonded to N and 3 C; counted from free SiH2(NHtBu)2's C bonded to N and 3 C; its sort is unchecked against measurements", "r²SCAN": -0.4, "RPBE": -0.51, "PBEsol": -0.41}, {"member": "Ru(0001), with a full layer of H in fcc hollows", "note": "1s of C in SiH2(NHtBu)2, bonded to N and 3 C; counted from free SiH2(NHtBu)2's C bonded to N and 3 C; its own record has a doubt; its sort is unchecked against measurements", "r²SCAN": -0.41, "RPBE": -0.47, "PBEsol": -0.4}, {"member": "Ru(0001), with a quarter layer of O in hcp hollows (2×2)", "note": "1s of C in SiH2(NHtBu)2, bonded to N and 3 C; counted from free SiH2(NHtBu)2's C bonded to N and 3 C; its sort is unchecked against measurements", "r²SCAN": -0.43, "RPBE": -0.5, "PBEsol": -0.42}], "agreement": {"margin": 0.1, "all methods": {"on_each_member's_sign": {"agree": 3, "disagree": 0}, "on_each_pair's_order": {"agree": 0, "disagree": 0, "too_close_to_tell": 3}}, "RPBE against r²SCAN": {"on_each_member's_sign": {"agree": 3, "disagree": 0}, "on_each_pair's_order": {"agree": 0, "disagree": 0, "too_close_to_tell": 3}, "mean_difference": -0.08, "mean_absolute_difference_as_percent_of_the_mean_size": 19.4, "mean_absolute_difference_in_changes_between_members_as_percent_of_their_mean_size": null}, "PBEsol against r²SCAN": {"on_each_member's_sign": {"agree": 3, "disagree": 0}, "on_each_pair's_order": {"agree": 0, "disagree": 0, "too_close_to_tell": 3}, "mean_difference": 0.00333, "mean_absolute_difference_as_percent_of_the_mean_size": 2.4, "mean_absolute_difference_in_changes_between_members_as_percent_of_their_mean_size": null}}}, {"quantity": "shift from free SiH2(NHtBu)2's C bonded to 3 H and C, in eV", "methods_and_checks": ["Plane-wave PAW DFT in VASP 6.6.1, as the difference of total energies with and without a core hole, corrected on a surface for the hole's periodic images. Each functional takes the same structure, which r²SCAN+rVV10 in our DFT code relaxed, mostly from a learned potential's proposal. Each element's binding energies are tied to one measured line, so the functionals' agreement on their size shows little, and it's their changes between members that test them. The runs have a frozen core, and on our test molecules r²SCAN's 2p shifts of Al, Si, P and S were on average 6 to 7% larger than all-electron PySCF's, by up to 0.6 eV, and some metals' were off by as large a share or more. A small shift whose initial- and final-state parts nearly cancel can be off by a larger one. A member with unlike atoms of an element gives the sort that its note names. Unless the quantity names an element, that atom can be of another element from one member to the next, as the one that binds comes first. Outside metals each face has its own zero, its vacuum level, so a change of binding energy between faces includes that of their potentials, and spectra wouldn't show it as it stands. Members can differ in their site and coverage, and their own records have the known errors."], "members": [{"member": "bare Ru(0001)", "note": "1s of C in SiH2(NHtBu)2, bonded to 3 H and C; counted from free SiH2(NHtBu)2's C bonded to 3 H and C; its sort is unchecked against measurements", "r²SCAN": -0.4, "RPBE": -0.51, "PBEsol": -0.4}, {"member": "Ru(0001), with a full layer of H in fcc hollows", "note": "1s of C in SiH2(NHtBu)2, bonded to 3 H and C; counted from free SiH2(NHtBu)2's C bonded to 3 H and C; its own record has a doubt; its sort is unchecked against measurements. With a hole in every cell the work function is under 2 eV, so the species probably draws too many electrons.", "r²SCAN": -0.28, "RPBE": -0.23, "PBEsol": -0.19}, {"member": "Ru(0001), with a quarter layer of O in hcp hollows (2×2)", "note": "1s of C in SiH2(NHtBu)2, bonded to 3 H and C; counted from free SiH2(NHtBu)2's C bonded to 3 H and C; its sort is unchecked against measurements", "r²SCAN": -0.62, "RPBE": -0.68, "PBEsol": -0.6}], "agreement": {"margin": 0.1, "all methods": {"on_each_member's_sign": {"agree": 3, "disagree": 0}, "on_each_pair's_order": {"agree": 3, "disagree": 0}}, "RPBE against r²SCAN": {"on_each_member's_sign": {"agree": 3, "disagree": 0}, "on_each_pair's_order": {"agree": 3, "disagree": 0}, "mean_difference": -0.04, "mean_absolute_difference_as_percent_of_the_mean_size": 16.9, "mean_absolute_difference_in_changes_between_members_as_percent_of_their_mean_size": 47.1}, "PBEsol against r²SCAN": {"on_each_member's_sign": {"agree": 3, "disagree": 0}, "on_each_pair's_order": {"agree": 3, "disagree": 0}, "mean_difference": 0.0367, "mean_absolute_difference_as_percent_of_the_mean_size": 8.5, "mean_absolute_difference_in_changes_between_members_as_percent_of_their_mean_size": 26.5}}}, {"quantity": "shift from the substrate's own line, of a surface atom that the species has changed, in eV", "methods_and_checks": ["Plane-wave PAW DFT in VASP 6.6.1, as the difference of total energies with and without a core hole, corrected on a surface for the hole's periodic images. Each functional takes the same structure, which r²SCAN+rVV10 in our DFT code relaxed, mostly from a learned potential's proposal. Each element's binding energies are tied to one measured line, so the functionals' agreement on their size shows little, and it's their changes between members that test them. The runs have a frozen core, and on our test molecules r²SCAN's 2p shifts of Al, Si, P and S were on average 6 to 7% larger than all-electron PySCF's, by up to 0.6 eV, and some metals' were off by as large a share or more. A small shift whose initial- and final-state parts nearly cancel can be off by a larger one. A member with unlike atoms of an element gives the sort that its note names. Unless the quantity names an element, that atom can be of another element from one member to the next, as the one that binds comes first. Outside metals each face has its own zero, its vacuum level, so a change of binding energy between faces includes that of their potentials, and spectra wouldn't show it as it stands. Members can differ in their site and coverage, and their own records have the known errors."], "members": [{"member": "bare Ru(0001)", "note": "3d5/2 of surface Ru bonded to H and 9 Ru; its sort is unchecked against measurements", "r²SCAN": -0.34, "RPBE": -0.34, "PBEsol": -0.3}, {"member": "Ru(0001), with a full layer of H in fcc hollows", "note": "3d5/2 of surface Ru bonded to 4 H and 9 Ru, and to Si of the species; its sort is unchecked against measurements", "r²SCAN": -0.04, "RPBE": -0.05, "PBEsol": -0.09}, {"member": "Ru(0001), with a quarter layer of O in hcp hollows (2×2)", "note": "3d5/2 of surface Ru bonded to H and 9 Ru; its sort is unchecked against measurements", "r²SCAN": -0.4, "RPBE": -0.37, "PBEsol": -0.36}], "agreement": {"margin": 0.1, "all methods": {"on_each_member's_sign": {"agree": 2, "disagree": 0, "too_close_to_tell": 1}, "on_each_pair's_order": {"agree": 2, "disagree": 0, "too_close_to_tell": 1}}, "RPBE against r²SCAN": {"on_each_member's_sign": {"agree": 2, "disagree": 0, "too_close_to_tell": 1}, "on_each_pair's_order": {"agree": 2, "disagree": 0, "too_close_to_tell": 1}, "mean_difference": 0.00667, "mean_absolute_difference_as_percent_of_the_mean_size": 5.1, "mean_absolute_difference_in_changes_between_members_as_percent_of_their_mean_size": 11.1}, "PBEsol against r²SCAN": {"on_each_member's_sign": {"agree": 2, "disagree": 0, "too_close_to_tell": 1}, "on_each_pair's_order": {"agree": 2, "disagree": 0, "too_close_to_tell": 1}, "mean_difference": 0.01, "mean_absolute_difference_as_percent_of_the_mean_size": 16.7, "mean_absolute_difference_in_changes_between_members_as_percent_of_their_mean_size": 25.0}}}]}